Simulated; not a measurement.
{"what": "Modifying a surface, as before an etch: added F, on bare 4H-SiC(11-20)", "coverage": "12 F atoms in the cell, which is 11.2 per nm², or 6 for each (1×1) cell of the unreconstructed face", "series": "The coverage changes, through 2, 4, 8, 12, 16, 20, 24 and 32 in the cell.", "method": "Plane-wave PAW DFT in our DFT code, with a smooth cutoff centred on 570 eV, a Γ-centred 3×3 mesh, a dipole correction, and Gaussian smearing of 0.02 eV, extrapolated to zero. Slabs and gases were relaxed in r²SCAN+rVV10. RPBE, rev-vdW-DF2 and HSE06 are single points on the r²SCAN+rVV10 structures and lattice, and of those only rev-vdW-DF2 has dispersion. The cell keeps the untreated lattice, so a modified layer can be strained. Energies have no zero-point, thermal or spin–orbit terms, and none is a barrier. Each slab's energy had a search for lower electronic states, spin-polarised ones included (a lighter one in HSE06). Each gas is the lowest of a few shapes, in each functional's own lowest spin, which needn't be the measured ground state.", "starting_surface": "C₅₆Si₅₆, over 107.2 Å². The slab was cut from the bulk crystal, with 7 atomic layers and a bare, relaxed back. The lowest 3 are held. The best arrangements from annealing with the learned potential PET-MAD-S were at most 0.01 eV lower in DFT.", "search": "Basin hopping with short anneals, on the learned potentials PET-MAD-XS and PET-MAD-S (1.6), which have no spin, tried 11,996 structures, with the added atoms on the surface, in its bonds and beneath it. From the lowest, 400 more were tried on another learned potential. The lowest structures with other added elements were also tried here, first on a learned potential. The surface's own atoms could move, but none was added or lost. A structure didn't count if a molecule had come off, if two like added atoms had bonded, if one lay among the held atoms, or if it stood over 6 Å above the starting top. DFT calculated 20 of them and relaxed 7, with PET-MAD-S choosing the optimiser's steps. DFT ranked them without spin, apart from the few that had a search for lower states, and then tried 3 of the others again with spin. The lowest in this cell needn't be the real surface's form, nor one that it can reach.", "known_errors": "This kind's check against measurements passed for structures, and missed for energies and levels. In r²SCAN+rVV10, 25 bond lengths of adatoms on metals, Si and Ge were off by a mean 1.3% (0.03 Å), and the commonest site was right in all 30 layers, though for I on Ni(100) the lowest structure was a rebuilt one, and not the measured overlayer. It overbound H, O, Cl and I on metals by a mean 12% of the bond to the free atom (0.41 eV in 14 cases, against a mark of 8%), and by 28% in the four with a halogen. On those 14, rev-vdW-DF2 erred by 12% and RPBE by 5%. They take the lowest calculated coverage, which can be below the measured one. In r²SCAN+rVV10, eight changes of a work function, ionisation energy or electron affinity were off by a mean 38% (0.51 eV, against a mark of 25%), and 11 of 12 measured signs were right. The largest error was 87% (2.6 eV), for O on diamond, where the search found a rebuilt layer that the real surface needn't have. No binding energy was checked on a semiconductor. Against nine measured enthalpies of reactions among main-group gases, the bare electronic energies were off by a mean 2% (0.16 eV) in r²SCAN+rVV10, 8% in RPBE, 5% in rev-vdW-DF2 and 2% in HSE06. Against four of tungsten's fluorides, which also lack spin–orbit coupling, r²SCAN+rVV10 overbound by a mean 7% (0.9 eV). Removal energies haven't been checked against measurements, and aren't etch rates. They can jump by several eV between coverages, with how well the hole heals. Of about 1,600 whose remaining atoms another calculation also reached, a fifth were over 10% lower with the rest in its lowest known form. RPBE's removal energies can be far below the others'. In one test each on Si, TiN and HfO₂, relaxing the slabs in RPBE at its own volume raised them by 1, 5 and 19% (up to 0.65 eV), which closed under a fifth of that difference. A second search, twice as hard and from another seed, ended over 0.05 eV a cell above or below the first in 3 of 78 plain overlayers, and in 33 of 76 rebuilt layers. Those 33 differed by a median 3% of the mean reaction energy (0.04 eV), and four by over 10%. On the same structures and one k-point, VASP differed from our DFT code by a mean 0.7% in both 173 reaction energies (0.01 eV) and 100 removal energies (0.03 eV). Lower structures can still have been missed. A rebuilt layer's shift of levels depends on the structure that its search ended in, which all the methods share. In 76 such layers a second search moved it by a mean 22% (0.24 eV) in r²SCAN+rVV10, and by up to 2 eV, with a change of sign. It moved 78 plain overlayers' shifts by a mean 4%, and seven of those by 0.05 to 0.5 eV.", "lowest_structure_in_r²SCAN+rVV10": "Back bonds broken in the cell: 9. Added atoms that lie beneath a neighbour: 0. Atoms other than H, N, O, S and halogens that lie over 1.2 Å from the starting places that they best match: 2 C (up to 2.5 Å) and 2 Si (up to 4.5 Å; 1 lifted by over 1.5 Å, and at most 2.0). New bonds among the surface's own atoms: 4 C–C, 1 Si–Si and 3 C–Si.", "reaction_energies_eV (negative is downhill)": [{"reaction": "1/2 F₂(g) → F(surface)", "mean_from_the_starting_surface": {"r²SCAN+rVV10": -4.61, "RPBE": -4.08, "rev-vdW-DF2": -4.37, "HSE06": -4.44}, "methods_on_its_sign": "they agree", "mean_from_8_to_12_in_the_cell": {"r²SCAN+rVV10": -4.34, "RPBE": -4.1, "rev-vdW-DF2": -4.46, "HSE06": -4.33}}, {"reaction": "F(g) → F(surface)", "mean_from_the_starting_surface": {"r²SCAN+rVV10": -5.47, "RPBE": -5.06, "rev-vdW-DF2": -5.55, "HSE06": -5.21}, "methods_on_its_sign": "they agree"}, {"reaction": "HF(g) → F(surface) + 1/2 H₂(g)", "mean_from_the_starting_surface": {"r²SCAN+rVV10": -1.79, "RPBE": -1.38, "rev-vdW-DF2": -1.66, "HSE06": -1.53}, "methods_on_its_sign": "they agree"}], "taking_off_an_atom": {"about": "The energy to take one atom of the surface into the gas, alone or with ligands from within 5 Å. PET-MAD-S ranked up to 12 unlike atoms that have enough within that reach, mostly with only their own and the nearest others, and DFT relaxed what the easiest of those left behind. That had no further search, so each value is an upper bound on its reaction's energy in this cell. A lone atom was taken from a modified site. Bonds and moves are net changes, since a like atom can drop into the hole. Only these products were tried.", "from_this_surface": [{"leaves_as": "SiF₃(g)", "its_unpaired_electrons_in_r²SCAN+rVV10": 1, "energy_eV": {"r²SCAN+rVV10": 3.98, "RPBE": 2.86, "rev-vdW-DF2": 3.79, "HSE06": 3.58}, "methods_on_the_sign": "they agree", "bonds_cut": {"C–Si": 1}, "its_ligands": "It had 3 of its 3 ligands already.", "atoms_tried": 12, "largest_move_of_the_rest_Å": 0.15}, {"leaves_as": "SiF₄(g)", "its_unpaired_electrons_in_r²SCAN+rVV10": 0, "energy_eV": {"r²SCAN+rVV10": 3.33, "RPBE": 2.11, "rev-vdW-DF2": 2.98, "HSE06": 2.82}, "methods_on_the_sign": "they agree", "bonds_cut": {"C–Si": 1, "Si–F": 1}, "its_ligands": "It had 3 of its 4 ligands, and took 1 from other atoms.", "atoms_tried": 12, "largest_move_of_the_rest_Å": 0.23}, {"leaves_as": "CF₄(g)", "its_unpaired_electrons_in_r²SCAN+rVV10": 0, "energy_eV": {"r²SCAN+rVV10": 9.86, "RPBE": 7.06, "rev-vdW-DF2": 8.66, "HSE06": 8.66}, "methods_on_the_sign": "they agree", "bonds_cut": {"C–Si": 3, "Si–F": 4}, "net_bonds_gained_by_the_rest": {"Si–Si": 3}, "its_ligands": "It had none of its 4 ligands, and took 4 from other atoms.", "atoms_tried": 12, "largest_move_of_the_rest_Å": 1.2}], "from_the_starting_surface": [{"leaves_as": "Si(g)", "its_unpaired_electrons_in_r²SCAN+rVV10": 2, "energy_eV": {"r²SCAN+rVV10": 7.31, "RPBE": 6.17, "rev-vdW-DF2": 6.78, "HSE06": 7.17}, "methods_on_the_sign": "they agree", "bonds_cut": {"C–Si": 3}, "net_bonds_gained_by_the_rest": {"C–C": 2, "C–Si": -2}, "atoms_tried": 3, "largest_move_of_the_rest_Å": 2.42, "with_the_rest_in_its_lowest_known_form": {"about": "Another calculation reached a lower structure of the remaining atoms, by taking SiS off the surface with added S (1 in the cell). Getting there from this one may take several hops, which weren't calculated.", "energy_eV": {"r²SCAN+rVV10": 7.08, "RPBE": 5.91, "rev-vdW-DF2": 6.54, "HSE06": 6.98}}}]}, "the_modified_layer": {"about": "All in r²SCAN+rVV10, as means over each group. For the surface's own atoms, two numbers are the values before and after the modification. Bonds are judged by distance. A back bond joins two of the starting surface's atoms, other than H and terminal groups, and counts as broken once it's 25% longer or another atom has gone into it. ICOHP (more negative for a stronger covalent bond, and not a bond energy) and the bond order ICOBI come from our DFT code's own, still provisional projection, and compare only between bonds of the same elements. Bader's charges are left out where their basins are in doubt. Löwdin's depend on the projection, and show only trends.", "added_atoms": [{"atoms": "12 F, bonded to 1 Si", "height_over_those_Å": 0.97, "Bader_charge_e": -0.86, "Löwdin_charge_e": -0.45, "F–Si": {"length_Å": 1.586, "range_Å": [1.56, 1.63], "ICOHP_eV": -8.83, "ICOBI": 0.67}}], "lowest_and_highest_added_atom_over_the_starting_top_Å": [-0.4, 2.68], "mean_distance_to_the_nearest_like_added_atom_Å": {"F": 2.51}, "the_surface's_atoms": [{"atoms": "5 Si, bonded to 1 F of the added atoms", "rise_Å": 0.33, "Bader_charge_e": [2.78, 2.89], "change_of_Löwdin_charge_e": 0.18, "back_bonds_an_atom": {"before": 3.2, "kept": 2.4, "broken": 0.8, "new": {"Si": 0.2, "C": 0.4}}, "kept_back_bonds": {"to": "C", "length_Å": [1.819, 1.866], "ICOHP_eV": [-8.12, -7.4], "ICOBI": [0.968, 0.816]}}, {"atoms": "2 Si, bonded to 2 F of the added atoms", "rise_Å": 0.47, "Bader_charge_e": [2.74, 3.15], "change_of_Löwdin_charge_e": 0.51, "back_bonds_an_atom": {"before": 3.0, "kept": 2.0, "broken": 1.0}, "kept_back_bonds": {"to": "C", "length_Å": [1.796, 1.867], "ICOHP_eV": [-8.43, -7.51], "ICOBI": [1.054, 0.826]}}, {"atoms": "1 lifted Si, bonded to 3 F of the added atoms", "rise_Å": 2.0, "Bader_charge_e": [2.76, 3.28], "change_of_Löwdin_charge_e": 0.7, "back_bonds_an_atom": {"before": 3.0, "kept": 0.0, "broken": 3.0, "new": {"C": 1.0}}}], "broken_back_bonds_in_the_cell": 9}, "levels_eV": {"about": "The edges are the highest filled and lowest empty levels on the mesh, from the vacuum over the top face. The whole slab's are often states of its untreated back, so the upper half's take only levels with a third or more of their weight above about the starting slab's middle, and can jump by 1 eV or more as a level crosses that share. They are a thin slab's, which may be surface states, and aren't the bulk's ionisation energy or electron affinity.", "edges": {"r²SCAN+rVV10": {"before": {"whole_slab": [-5.64, -4.63], "upper_half": [-5.64, -4.63]}, "after": {"whole_slab": [-6.53, -5.85], "upper_half": [-6.53, -5.4]}}, "HSE06": {"before": {"whole_slab": [-5.95, -4.39], "upper_half": [-5.95, -4.39]}, "after": {"whole_slab": [-7.02, -5.77], "upper_half": [-7.02, -5.25]}}}, "rise_of_the_vacuum_level_over_the_held_atoms'_potential": {"r²SCAN+rVV10": 1.37, "RPBE": 1.33, "rev-vdW-DF2": 1.3, "HSE06": 1.54}}, "other_structures": {"others_that_r²SCAN+rVV10_relaxed_to_within_0.01_to_0.2_eV_a_cell": 2}, "structure": {"about": "Relaxed in r²SCAN+rVV10, in Cartesian Å, and without its 64 deepest atoms.", "cell": [[10.652, 0.0, 0.0], [0.0, 10.068, 0.0], [0.0, 0.0, 29.0]], "added": ["F 4.13 8.72 13.97", "F 9.03 8.87 13.83", "F 6.25 7.42 13.79", "F 4.18 6.27 13.03", "F 2.18 7.77 12.63", "F 0.61 0.39 12.62", "F 6.06 0.52 12.58", "F 7.41 2.69 12.57", "F 3.79 3.34 12.51", "F 9.79 2.94 12.04", "F 1.56 2.58 11.98", "F 5.49 3.04 10.89"], "others": ["Si 4.87 7.68 13.06", "Si 8.86 8.77 12.27", "Si 8.48 2.23 11.51", "Si 3.09 2.40 11.46", "C 5.31 8.27 11.35", "C 8.81 0.42 11.32", "Si 5.20 0.09 11.29", "Si 1.44 7.46 11.26", "C 10.44 8.29 11.25", "C 3.55 0.71 11.25", "Si 7.09 7.63 11.22", "Si 10.64 0.08 11.19", "C 6.82 5.74 11.01", "C 1.37 5.63 10.93", "C 5.60 5.58 10.62", "C 0.30 4.88 10.50", "Si 2.64 0.08 9.84", "C 8.00 3.04 9.82", "C 2.56 8.19 9.82", "Si 4.37 7.67 9.82", "C 4.50 5.68 9.81", "Si 2.69 5.01 9.80", "C 9.79 5.57 9.79", "C 0.86 0.81 9.76", "Si 8.02 4.92 9.75", "C 2.72 3.18 9.75", "Si 0.88 2.84 9.74", "C 6.21 0.59 9.73", "Si 9.73 7.52 9.71", "Si 7.97 10.01 9.70", "C 7.95 8.13 9.63", "Si 6.25 2.43 9.62", "Si 3.54 2.50 8.22", "C 5.28 8.16 8.22", "Si 0.01 0.04 8.22", "Si 8.90 2.49 8.21", "Si 1.78 7.55 8.21", "C 3.52 0.61 8.20", "Si 5.29 10.06 8.20", "C 0.00 8.18 8.20", "C 8.87 0.61 8.19", "C 1.84 5.66 8.19", "C 7.15 5.60 8.18", "C 5.33 3.13 8.17", "Si 7.07 7.51 8.16", "Si 0.03 5.04 8.13", "Si 5.38 5.00 8.13", "C 10.64 3.17 8.13"]}, "run_times": ["r²SCAN+rVV10 relaxation of the starting surface in our DFT code, with other functionals' single points (112 atoms): 855 s on 16 vCPUs (Intel Xeon).", "r²SCAN+rVV10 relaxations of a gas in our DFT code, with other functionals' single points, 8 runs (1 to 5 atoms): 29 to 1,851 s each on 8 vCPUs (AMD EPYC).", "relaxations with the treatment undone, on the learned potential PET-MAD-S (1.6): 20 s on 16 vCPUs (Intel Xeon 6975P-C).", "r²SCAN+rVV10 relaxations of the surfaces that products leave behind, in our DFT code, with other functionals' single points, 2 runs (111 to 120 atoms): 4,092 to 9,471 s each on 16 vCPUs (Intel Xeon).", "HSE06 single points in our DFT code, from r²SCAN+rVV10's states, 2 runs (112 to 124 atoms): 55 to 107 s each on one H100.", "basin hopping on the learned potentials PET-MAD-XS and PET-MAD-S (1.6), 2 runs (124 atoms): 3,174 to 3,402 s each on 16 vCPUs (AMD EPYC).", "random changes to structures, with no calculation, 2 runs: 11 to 14 s each on 4 vCPUs (AMD EPYC).", "relaxations with a learned potential, and not DFT, 8 runs (124 atoms): 1 to 32 s each on one shared H100.", "r²SCAN+rVV10 relaxations of a coverage's candidates in our DFT code, with other functionals' single points, 2 runs (124 atoms): 1,761 to 3,089 s each on 16 vCPUs (AMD EPYC, AMD EPYC 9755).", "a look for atoms to remove, on the learned potential PET-MAD-S (1.6): 87 s on 16 vCPUs (Intel Xeon)."]}